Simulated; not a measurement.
{"formula": "Fr3NaBr4", "space_group": "Cmmm", "property": "refractive index and optical absorption", "method": {"name": "r²SCAN+rVV10 by independent particles, moved to HSE06's gap, without excitons, local fields, phonons or spin–orbit coupling", "program": "dft", "known_error": "In our tests on 54 crystals with direct gaps over 1.2 eV, it missed the refractive index measured below the gap by 3% on average, while Abbe numbers were about a quarter too high, and absorption near the edge was often only half the measured."}, "notes": ["The onsets rest on HSE06's gap, which is too narrow in such halides, and leave out excitons, which lower a real edge and so take back part of that error. In our tests on five, that gap lay from 1.5 eV under the measured edge of absorption to 0.3 above it.", "The remaining notes are on the crystal's structure and ground state.", "Nearly all the compounds of Fr from which the hull is built are copies of like elements' compounds, so a missing competing phase is likelier than usual.", "The gap of a halide in r²SCAN+rVV10 is typically 25 to 35% too narrow, by our tests.", "With spin–orbit coupling a gap in r²SCAN+rVV10 is usually too narrow, so it needn't be nearer the real one than the gap without."], "caution": "Some of these results are doubtful; see the notes after them.", "structure": {"cell": {"a": 9.98, "b": 14.106, "c": 5.001}, "sites": [["Fr", "2a", 0, 0, 0], ["Fr", "4f", 0.25, 0.25, 0.5], ["Na", "2b", 0.5, 0, 0], ["Br", "4h", 0.2805, 0, 0.5], ["Br", "4i", 0, 0.2822, 0]], "relaxed_in": "r²SCAN+rVV10", "starting_structure": "a guess, made by putting other elements into another crystal's structure, with its cell estimated from like compounds, by learned potentials and a fit to DFT's volumes"}, "values": {"refractive_index_at_long_wavelengths": 1.67, "electronic_permittivity": 2.78, "refractive_index_at_589_nm": 1.7, "refractive_index_at_589_nm_by_polarisation": {"along a": 1.7, "along b": 1.69, "along c": 1.69}, "birefringence_at_long_wavelengths": 0.002, "birefringence_at_589_nm": 0.003, "abbe_number": 35, "onset_of_direct_absorption_at_1_per_μm_eV": 4.76, "onset_above_band_gap_eV": 0.14, "onset_of_direct_absorption_at_10_per_μm_eV": 5.75, "direct_absorption_at_589_nm_per_μm": 0, "efficiency_of_an_ideal_solar_cell_0.5_μm_thick_by_direct_absorption_percent": 0.0}, "ground_state": {"method": "r²SCAN+rVV10", "program": "dft", "energy_above_hull_meV_per_atom": 109, "magnetic_order": "none"}, "notes_on_the_results": {"notes": ["Every transition is moved up by 0.66 eV, which makes the least direct gap 4.66 eV, as in HSE06. The band gap in HSE06 is 4.62 eV, and without phonons nothing is absorbed between the two.", "The transition across r²SCAN+rVV10's least direct gap, at Γ, is allowed: its Kane energy 2|p|²/m is 1.39 eV, as a mean over polarisations (0.00 along a, 4.2 along b and 0.00 along c). Another strong transition lies only 0.10 eV higher, and isn't counted.", "Some polarisation reaches 1 per μm at 4.68 eV, and at 4.79 eV all of them do, a spread of 0.11 eV. By axis, it is first reached at 4.79 eV along a, 4.68 eV along b and 4.78 eV along c.", "Up to 12 eV, the mean ε₂, smoothed by 0.1 eV, has peaks of 2.9 at 7.9 eV and 4.0 at 9.7 eV.", "Spin–orbit coupling, which is left out, narrows the least direct gap by 0.21 eV, and may move the onsets by as much."]}, "run_times": {"this_property": ["HSE06 single point (8 atoms, 16 k-points): 12 s on 16 vCPUs (Intel Xeon).", "r²SCAN+rVV10 single point with independent-particle optics, 2 runs (8 atoms, 54 k-points): 49 s (1 k-point for the optics, 27 empty bands) and 7.0 min (59 empty bands, k·p interpolation between the k-points) on 4 vCPUs (Intel Xeon).", "Together these used 34 vCPU-minutes."]}}